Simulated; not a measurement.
{"formula": "La2InRhO6", "space_group": "P2_1/c", "property": "refractive index and optical absorption", "method": {"name": "r²SCAN by independent particles, moved to HSE06's gap, without excitons, local fields, phonons or spin–orbit coupling", "program": "dft", "known_error": "In our tests on 54 crystals with direct gaps over 1.2 eV, it missed the refractive index measured below the gap by 3% on average, while Abbe numbers were about a quarter too high, and absorption near the edge was often only half the measured."}, "notes": ["r²SCAN misplaces the f levels of La, so the transitions from or to them are unreliable.", "If this gap lies between the filled and the empty d levels of Rh, excitations within that shell can absorb light far below it.", "The onsets share the error of HSE06's gap. In our tests on 13 compounds of Ru, Rh or Os without moments, to which it gave under 2.3 eV, HSE06's gap was always wider than the measured one, by 0.35 eV on average.", "Coordinates of k are in the reciprocal axes of the conventional cell.", "The remaining notes are on the crystal's structure and ground state.", "The gap of an oxide of Zn, Cd, In or tetravalent Sn in r²SCAN is often half the real one."], "structure": {"cell": {"a": 5.643, "b": 5.835, "c": 9.778, "beta": 124.56}, "sites": [["La", "4e", 0.2655, 0.0552, 0.7503], ["In", "2a", 0, 0, 0], ["Rh", "2d", 0.5, 0, 0.5], ["O", "4e", 0.1543, 0.0326, 0.2562], ["O", "4e", 0.257, 0.698, 0.0524], ["O", "4e", 0.3612, 0.2071, 0.0543]], "relaxed_in": "r²SCAN", "starting_structure": "a calculated one from the Alexandria database"}, "values": {"refractive_index_at_long_wavelengths": 2.22, "electronic_permittivity": 4.91, "refractive_index_at_589_nm": 2.29, "refractive_index_at_589_nm_by_polarisation": {"at 51° from c": 2.27, "at 16° from a": 2.29, "along b": 2.3}, "birefringence_at_long_wavelengths": 0.029, "birefringence_at_589_nm": 0.033, "abbe_number": 21, "onset_of_direct_absorption_at_1_per_μm_eV": 3.46, "onset_above_band_gap_eV": 0.37, "onset_of_direct_absorption_at_10_per_μm_eV": 3.66, "direct_absorption_at_589_nm_per_μm": 0, "efficiency_of_an_ideal_solar_cell_0.5_μm_thick_by_direct_absorption_percent": 1.7}, "ground_state": {"method": "r²SCAN", "program": "dft", "energy_above_hull_meV_per_atom": 13, "magnetic_order": "none"}, "notes_on_the_results": {"notes": ["Every transition is moved up by 1.38 eV, which makes the least direct gap 3.09 eV, as in HSE06. That is also its band gap.", "The transition across r²SCAN's least direct gap, at the zone-boundary point k = (0.5, 0.5, −0.5), is forbidden or nearly so: its Kane energy 2|p|²/m is under 0.01 eV. The first transition at that point whose mean Kane energy is 1 eV or more lies 2.42 eV higher.", "Direct absorption that is under 1 per μm, but can still matter in a thick piece, begins at the least direct gap of 3.09 eV.", "Some polarisation reaches 1 per μm at 3.42 eV, and at 3.53 eV all of them do, a spread of 0.11 eV. The first polarisation lies at 3° from c and the last nearly perpendicular to the bc plane, 90° apart.", "Up to 10 eV, the mean ε₂, smoothed, has peaks of 1.8 at 3.9 eV, 7.4 at 5.9 eV, 5.4 at 7.6 eV and 5.0 at 9.4 eV.", "Sunlight (AM1.5G) offers 1.4 mA/cm² above the band gap of 3.09 eV, of which a film 500 nm thick on a mirror, with no reflection at its front, absorbs 0.7. With only the radiative loss of a perfect absorber with that gap, a film's efficiency would be 1.7%."]}, "run_times": {"this_property": ["HSE06 single point with band energies (20 atoms, 36 k-points, bands at 7 k-points): 41 s on 16 vCPUs (AMD EPYC).", "r²SCAN single point with independent-particle optics, 2 runs (20 atoms, 72 k-points): 37 s (1 k-point for the optics, 87 empty bands) and 14 min (117 empty bands) on 4 vCPUs (AMD EPYC).", "Together these used 69 vCPU-minutes."]}}